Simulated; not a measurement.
{"formula": "Ba3Ce2UP6", "space_group": "C2/m", "property": "orbital make-up of the electronic states", "method": {"name": "r²SCAN+rVV10, with Löwdin's projections of the states", "program": "our DFT code", "known_error": "In our tests on 61 crystals, our DFT code and VASP agreed within 0.05 eV on a centre and 1 point on a share nine times in ten, but another choice of orbitals often changes a share by 10 to 60% of itself, and typically moves a centre by 0.1 eV, or by 0.3 for an early metal's d and 0.7 for a metal's p."}, "notes": ["Our DFT code projects the states on free atoms' orbitals, made orthogonal by Löwdin's method, and our own script averages over energy, so counts and shares are approximate.", "A shell's centre is the mean energy of the middle 80% of its filled states, over all its element's atoms, and its marks are the means around their 10% and 90% points. Its count includes its share of the bonds, so a formally empty shell has one too.", "Energies are from the Fermi level, and states are counted down to −12 eV, or −17 for Ba 5p, Ce 5d, U 6d and P 3p. A shell may have gaps between its marks, so its centre is a mean and needn't be a level. Weight in a distant band can pull a mark far out, and the centre too.", "In reality the 5f states of U are much changed by spin–orbit coupling and by correlation, which are left out, so their figures are only a rough guide.", "Densities of states are of both spins, and are converged to about 5%, except beside narrow peaks and in dips. Those at the Fermi level are averaged over about 0.1 eV, so beside a steep edge they take in its tail.", "Most metals' empty p shells aren't projected on, so their neighbours' counts and shares take in part of that weight.", "The empty d shell of Ba is projected on for the shares, and not for the counts.", "The d shells of Ba, Ce and U are wide enough to take in part of the neighbours' states, so their weight in the filled states and at the Fermi level can be too high.", "These states are calculated without spin–orbit coupling, which would split Ba 5p and Ce 4f.", "The remaining notes are on the crystal's structure and ground state.", "r²SCAN leaves the 4f electron of trivalent Ce at the Fermi level, which can make an insulator a metal. A partly filled 4f shell has several states in r²SCAN, and a calculation can end in one that is up to 0.1 eV per atom above the lowest.", "A partly filled 5f shell has several states in r²SCAN, and a calculation can end in one that is up to 0.1 eV per atom above the lowest, with another gap and another ranking of the magnetic orders. In our tests, r²SCAN's volumes for metals with moments on uranium ran from 4% too small to 7% too large.", "r²SCAN+rVV10 can give a metal moments that are too large, or that the real one lacks, and can choose the wrong order."], "caution": "The crystal's structure or ground state is in some doubt; see the notes after the results.", "values": {"filled_shells": {"Ba 5p": {"electrons_per_atom": 6.0, "centre_eV": -13.13, "lower_mark_eV": -13.5, "upper_mark_eV": -12.3}, "Ce 5d": {"electrons_per_atom": 2.1, "centre_eV": null, "lower_mark_eV": null, "upper_mark_eV": -1.2}, "Ce 4f": {"electrons_per_atom": 1.0, "centre_eV": -0.52, "lower_mark_eV": -1.6, "upper_mark_eV": 0.0}, "U 6d": {"electrons_per_atom": 2.8, "centre_eV": null, "lower_mark_eV": null, "upper_mark_eV": -1.5}, "U 5f": {"electrons_per_atom": 2.7, "centre_eV": -0.94, "lower_mark_eV": -1.7, "upper_mark_eV": -0.6}, "P 3p": {"electrons_per_atom": 4.1, "centre_eV": -1.7, "lower_mark_eV": -2.8, "upper_mark_eV": -0.9}}, "states_at_the_fermi_level_per_eV_per_atom": 0.9, "mean_states_per_eV_per_atom_in_ranges_from_the_fermi_level": {"−1.5 to 0 eV": 0.92, "−0.3 to 0 eV": 0.28, "0 to 0.3 eV": 0.29, "0 to 1.5 eV": 1.86}, "shares_at_the_fermi_level_percent": {"Ce 4f": 97, "Ba 5d": 1, "P 3p": 1}, "states_at_the_fermi_level_per_eV_per_atom_of_its_element": {"Ba 5d": 0.034, "Ce 5d": 0.017, "Ce 4f": 5.24, "U 6d": 0.012, "U 5f": 0.043, "P 3p": 0.01}}, "structure": {"cell": {"a": 7.388, "b": 12.793, "c": 7.674, "beta": 108.71}, "sites": [["Ba", "2a", 0, 0, 0], ["Ba", "4g", 0, 0.3308, 0], ["Ce", "4h", 0, 0.1662, 0.5], ["U", "2d", 0, 0.5, 0.5], ["P", "4i", 0.2496, 0, 0.7049], ["P", "8j", 0.2273, 0.3404, 0.7034]], "relaxed_in": "r²SCAN+rVV10", "starting_structure": "a calculated one from the Alexandria database"}, "ground_state": {"method": "r²SCAN+rVV10", "program": "our DFT code", "energy_above_hull_meV_per_atom": 10, "magnetic_order": "antiferromagnetic", "kind_of_order_is_decided_in_this_method": false}, "notes_on_the_results": {"notes": ["Part of Ce 5d lies far down, among the s bands, which pull its lower mark down to −9.1 eV, and can pull its centre too, which comes out at −2.71 eV, so neither is given as a value.", "Part of U 6d lies far down, among the s bands, which pull its lower mark down to −9.2 eV, and can pull its centre too, which comes out at −3.29 eV, so neither is given as a value.", "Within 1.5 eV of the Fermi level the density of states, per eV and atom and averaged over about 0.1 eV, is highest (5.10) at +1.20 eV. It stays above half of that from +1.02 to +1.33 eV. Unaveraged, it is under 0.002, as in a gap or a very light band, from about −0.57 to −0.07 eV.", "The remaining notes are on the crystal's structure and ground state.", "The ground state's moments on uranium are the spins alone, without the orbital moments that spin–orbit coupling brings. The real moments on uranium, and their order, may be quite different, and in many such metals they vanish.", "The ground state's Fermi level lies less than 0.1 eV above a gap of about 0.6 eV, with 2 electrons between them for every 24 atoms. DFT can miss strong correlation in the 5f bands of uranium, so the real states at the Fermi level may be quite different."]}, "run_times": {"this_property": ["Our DFT code, r²SCAN+rVV10 single point with density of states, 2 runs (24 atoms, 108 k-points, 605-point k-mesh for the density of states, spin-polarised): 11 to 12 min each on 16 vCPUs (Intel Xeon).", "Of these, the runs added for the analysis of the shells (methods run: r²SCAN+rVV10) used 2.9 vCPU-hours.", "Of these, the runs added for the analysis of the Fermi level (methods run: r²SCAN+rVV10) used 3.2 vCPU-hours.", "A calculation may also rest on runs that weren't added for it."]}}